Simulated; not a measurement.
{"formula": "HgAlSeBr", "space_group": "P3m1", "property": "Bader charges", "method": {"name": "r²SCAN+rVV10, with Bader's analysis of the density", "program": "our DFT code", "known_error": "In our tests on over 100 crystals, our DFT code's and VASP's mean charges of an element differed by 0.01 e in the median, and by about 0.3 e at most, in perchlorates, where our DFT code's match a calculation with all the electrons."}, "notes": ["A Bader charge is not an oxidation state: in a salt it's usually smaller, and in an alloy it also counts how the atoms share the space.", "Our own script averages the atoms' charges, and gives any maximum of the density on a bond between two like atoms of a non-metal or metalloid to those atoms.", "The values leave out spin–orbit coupling.", "The remaining notes are on the crystal's structure and ground state.", "The gap in r²SCAN+rVV10 is typically 20 to 30% too narrow, by our tests."], "caution": "The crystal's structure or ground state is in some doubt; see the notes after the results.", "values": {"mean_charges_e": {"Hg": 0.01, "Al": 2.25, "Se": -1.49, "Br": -0.78}, "mean_basin_volumes_Å3": {"Hg": 38.2, "Al": 6.0, "Se": 36.0, "Br": 35.9}}, "structure": {"cell": {"a": 3.77, "c": 9.434}, "sites": [["Hg", "1a", 0, 0, 0], ["Al", "1b", "1/3", "2/3", 0.4476], ["Se", "1c", "2/3", "1/3", 0.3322], ["Br", "1b", "1/3", "2/3", 0.6849]], "relaxed_in": "r²SCAN+rVV10", "starting_structure": "a calculated one from the Alexandria database"}, "ground_state": {"method": "r²SCAN+rVV10", "program": "our DFT code", "energy_above_hull_meV_per_atom": 73, "magnetic_order": "none"}, "notes_on_the_results": {"notes": ["The remaining notes are on the crystal's structure and ground state.", "The crystal's relaxation moved far from the starting structure.", "The crystal's relaxation began in space group Cm with 4 atoms in the primitive cell, and ended within 0.03 Å of the higher symmetry of space group P3m1."]}, "run_times": {"this_property": ["Our DFT code, r²SCAN+rVV10 single point with Bader charges (4 atoms, 336 k-points): 37 s on 4 vCPUs (Intel Xeon)."]}}